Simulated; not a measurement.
{"title": "HF turning OH into H₂O, on hydroxylated monoclinic ZrO₂(001), with 7.5 bridging OH per nm²", "sort": "an anion's removal by an acid", "process": "chemical etching, by neutral molecules or atoms in a vacuum, with no ions, light or solvent", "equation": "*Zr + *OH + HF(g) → *Zr–F + H₂O(g)", "notation": "A star marks an atom that is bound to the rest of the solid, a dot a dangling bond, and (g) one molecule or atom in the gas.", "surface": "hydroxylated monoclinic ZrO₂(001), with 7.5 bridging OH per nm².", "molecules": ["HF, hydrogen fluoride"], "series": [{"series": "A molecule parts over two of the surface's atoms (the proton's relay: none; the surface: hydroxylated monoclinic ZrO₂(001), with 7.5 bridging OH per nm²; the atoms to which its halves are drawn: Zr and OH)", "what_changes": "the etchant", "here": "HF"}, {"series": "A molecule parts over two of the surface's atoms (the etchant: HF; the surface: hydroxylated monoclinic ZrO₂(001), with 7.5 bridging OH per nm²; the atoms to which its halves are drawn: Zr and OH)", "what_changes": "the proton's relay", "here": "none"}, {"series": "A molecule parts over two of the surface's atoms (the etchant: HF; the proton's relay: none; the atoms to which its halves are drawn: a cation and OH)", "what_changes": "the surface and its site", "here": "hydroxylated monoclinic ZrO₂(001), with 7.5 bridging OH per nm²; Zr and OH"}], "method": {"slab": "The slab was cut from the bulk crystal, with 4 trilayers, of which the lowest is held. Water was split on it, at places that were sought with the learned potential PET-MAD and ranked in r²SCAN+rVV10. Its back has the same ending, which is held too. For this record DFT relaxed all but the 36 held atoms of the slab's 120 (Zr₃₂H₁₆O₇₂), in a periodic cell of 10.26 by 10.46 Å at 90° (1.07 nm²) that is 25 Å high.", "dft": "Plane-wave PAW DFT, with a cutoff of 570 eV (around which the plane waves fade out), the Γ point alone, Gaussian smearing of 0.01 eV and a dipole correction. Each gas is one molecule in a box, at the same cutoff. Structures were converged on r²SCAN+rVV10's own forces, to 0.03 eV/Å unless a doubt says otherwise, by our optimiser, in which a learned potential only chooses the next point. Each energy is then a single point with a search for lower electronic states, magnetic ones included. The values in HSE06-D3(BJ), rev-vdW-DF2, RPBE and ωB97M-V are such single points on r²SCAN+rVV10's structures, and not those methods' own minima or saddles. RPBE has no dispersion term, so can put a state that dispersion binds, as it does a large adsorbed molecule, far too high.", "search": "Paths were searched with the potential PET-MAD (PET-MAD-S 1.6, learned from r²SCAN without spin), with D3(BJ) added. From 7 choices of reacting atoms it relaxed 159 poses with the bonds half made, tried to climb from 9 of them to saddles, and drove the bonds from 16 other starts, and found 16 paths, repeats included. The choices were of these sorts: over two bonded atoms; over two atoms that aren't bonded. 3 of the lowest paths were then tried in DFT. Each saddle has a negative curvature in DFT, and was followed down on both sides. A lower path, or another reaction altogether, may exist. Any barrier between the gas and the path's start wasn't searched for in DFT. Beside those counts, a second search from 28 new starts, with another learned potential, offered DFT two further paths. The lowest product was also sought by a second search, from new starts. DFT also relaxed an adsorbed form that an earlier search had met on this surface, for this step or another. That gave the adsorbed complex.", "zero_point_terms": "They are harmonic, from the vibrations of 12 atoms at and around the reacting bonds, with all the others held.", "warnings": "The optimiser's points go through the program's interface for dynamics, which can warn of a trajectory's energy whenever the search jumps to an unrelated structure. A real change of electronic state at a given structure shows against its single point, and is then listed as a doubt."}, "known_errors": ["This sort of step hasn't been checked against measurements. Where 17 saddles from the same search were set against experiments, mostly for small molecules on silicon and metals, r²SCAN+rVV10's energy from the gas was off by 0.38 eV on average (70% of their mean size), and too low in 16.", "In a random 44 steps with a whole barrier, a harder search from another seed moved that by a mean 0.04 eV (3%), and lowered no highest saddle by over 0.05 eV, but in two it found only a barrier 0.3 or 0.5 eV (5 or 48%) higher. Of eight with a partial or stray path, it lowered one by 1.05 eV (75% of those barriers' mean). Of 11 with no barrier, it gave a saddle in one. ", "Energies are electronic ones, extrapolated to no smearing, with no zero-point, thermal or entropy terms and no spin–orbit coupling. They hold for this slab and coverage, and the slab's size wasn't varied for this case."], "reacting_bonds": {"mechanism_searched": "The molecule's F goes to Zr. Its H goes to OH, which leaves as H₂O.", "site_and_mechanism": "over two bonded atoms", "bonds_to_form": ["Zr93–F121", "O104–H122"], "bonds_to_break": ["F121–H122"], "bonds_free_to_break_or_stay": ["O104–Zr93", "O104–Zr100"]}, "outcome": "One saddle was found on the path. The step's largest rise is from the path's end to the products apart. Once what leaves is taken away, F121 moves by 1.5 Å and bonds to Zr100. No path with both motions was calculated, and one may rise higher.", "values": [{"quantity": "barrier", "definition": "The energy of the saddle less that of the adsorbed complex. The path itself starts 0.13 eV above the latter, and no barrier between those two was calculated.", "eV": {"r²SCAN+rVV10": 0.14, "HSE06-D3(BJ)": 0.25, "rev-vdW-DF2": 0.18, "RPBE": 0.29, "ωB97M-V": 0.18}, "agreement": "The slab's 4 methods with dispersion span 0.11 eV, or 79% of r²SCAN+rVV10's value.", "zero_point_term_to_add_eV": {"r²SCAN+rVV10": 0.0}}, {"quantity": "saddle's energy from the gas", "definition": "The energy of the saddle less that of the reactants apart. It's negative where the saddle lies below the gas's level.", "eV": {"r²SCAN+rVV10": -0.56, "HSE06-D3(BJ)": -0.41, "rev-vdW-DF2": -0.44, "RPBE": 0.01, "ωB97M-V": -0.4}, "agreement": "The slab's 4 methods with dispersion agree on the sign, and span 0.16 eV, or 29% of r²SCAN+rVV10's value.", "zero_point_term_to_add_eV": {"r²SCAN+rVV10": 0.05}}, {"quantity": "reverse barrier", "definition": "The energy of the saddle less that of the path's end.", "eV": {"r²SCAN+rVV10": 0.36, "HSE06-D3(BJ)": 0.41, "rev-vdW-DF2": 0.34, "RPBE": 0.4, "ωB97M-V": 0.39}, "agreement": "The slab's 4 methods with dispersion span 0.07 eV, or 19% of r²SCAN+rVV10's value.", "zero_point_term_to_add_eV": {"r²SCAN+rVV10": -0.07}}, {"quantity": "largest rise", "definition": "Each method's own largest rise from one state to a later one, between the reactants and the products, among the states that it calculated. In r²SCAN+rVV10 it's from the path's end to the products apart. In r²SCAN+rVV10 its surface after the step lies 0.18 eV above the lowest product found, so a better way to the gas may need up to that much less.", "eV": {"r²SCAN+rVV10": 0.6, "HSE06-D3(BJ)": 0.54, "rev-vdW-DF2": 0.5, "RPBE": 0.29, "ωB97M-V": 0.52}, "agreement": "The slab's 4 methods with dispersion span 0.10 eV, or 17% of r²SCAN+rVV10's value.", "zero_point_term_to_add_eV": {"r²SCAN+rVV10": -0.12}}, {"quantity": "adsorption energy", "definition": "The energy of the adsorbed complex less that of the reactants apart. It's negative where the gas binds, before it reacts. Only places near the reacting sites were searched.", "eV": {"r²SCAN+rVV10": -0.7, "HSE06-D3(BJ)": -0.66, "rev-vdW-DF2": -0.61, "RPBE": -0.28, "ωB97M-V": -0.59}, "agreement": "The slab's 4 methods with dispersion agree on the sign, and span 0.11 eV, or 16% of r²SCAN+rVV10's value. RPBE, without dispersion, has the same sign as r²SCAN+rVV10.", "zero_point_term_to_add_eV": {"r²SCAN+rVV10": 0.05}}, {"quantity": "reaction energy", "definition": "The energy of the products apart less that of the reactants apart. It's negative where the step releases energy. The surface after was relaxed from this path's end, and may not be in its lowest form.", "eV": {"r²SCAN+rVV10": -0.31, "HSE06-D3(BJ)": -0.27, "rev-vdW-DF2": -0.28, "RPBE": -0.47, "ωB97M-V": -0.28}, "agreement": "The slab's 4 methods with dispersion agree on the sign, and span 0.04 eV, or 13% of r²SCAN+rVV10's value. RPBE, without dispersion, has the same sign as r²SCAN+rVV10.", "zero_point_term_to_add_eV": {"r²SCAN+rVV10": 0.0}}, {"quantity": "reaction energy to the lowest product found", "definition": "The same equation's energy, to the lowest product of a separate search over sites and conformers, which a learned potential proposed and DFT relaxed. No path to that product was calculated. This case's series take this value. Its route or site: over two atoms that aren't bonded. In it Zr94 is bonded to O108, O90, F121, O114, O86, O78 and O82; Zr97 is bonded to O105, O92, O86, F121, O102 and O81; Zr99 is bonded to O107, O89, O88, O116, O114 and O83; F121 is bonded to Zr97 and Zr94. The lowest product also has Zr99–O114 formed, and Zr97–O114 parted, which its energy includes.", "eV": {"r²SCAN+rVV10": -0.5, "HSE06-D3(BJ)": -0.42, "rev-vdW-DF2": -0.46, "RPBE": -0.59, "ωB97M-V": -0.46}, "agreement": "The slab's 4 methods with dispersion agree on the sign, and span 0.08 eV, or 16% of r²SCAN+rVV10's value. RPBE, without dispersion, has the same sign as r²SCAN+rVV10."}, {"quantity": "reaction energy before anything leaves", "definition": "The energy of the path's end less that of the reactants apart.", "eV": {"r²SCAN+rVV10": -0.92, "HSE06-D3(BJ)": -0.82, "rev-vdW-DF2": -0.78, "RPBE": -0.4, "ωB97M-V": -0.8}, "agreement": "The slab's 4 methods with dispersion agree on the sign, and span 0.14 eV, or 15% of r²SCAN+rVV10's value. RPBE, without dispersion, has the same sign as r²SCAN+rVV10.", "zero_point_term_to_add_eV": {"r²SCAN+rVV10": 0.12}}, {"quantity": "desorption energy of what leaves", "definition": "The energy of the products apart less that of the path's end. It includes the surface's relaxation afterwards, and no barrier to it was searched for. In r²SCAN+rVV10 its surface after the step lies 0.18 eV above the lowest product found, so a better way to the gas may need up to that much less.", "eV": {"r²SCAN+rVV10": 0.6, "HSE06-D3(BJ)": 0.54, "rev-vdW-DF2": 0.5, "RPBE": -0.08, "ωB97M-V": 0.52}, "agreement": "The slab's 4 methods with dispersion agree on the sign, and span 0.10 eV, or 17% of r²SCAN+rVV10's value. RPBE, without dispersion, has the opposite sign to r²SCAN+rVV10.", "zero_point_term_to_add_eV": {"r²SCAN+rVV10": -0.12}}], "rate_constants": {"about": "log₁₀ of rates in s⁻¹ over one saddle at one site, by harmonic transition-state theory. Each takes its method's energies, and r²SCAN+rVV10's quantum vibrations of the atoms that the zero-point terms cover, with those under 50 cm⁻¹ raised to that. The spread is that of the methods with dispersion. It isn't the whole error, since tunnelling, other paths, anharmonic motion and the other atoms' entropy are left out. None is given where a barrier is too low for the theory, or from a molecule that the method binds by under 3kT. They haven't been checked against measurements, and aren't rates of growth or etching.", "tables": [{"of": "From the gas over the saddle. It's for a free site and an ideal gas at 1 Torr, and holds while adsorbed molecules mostly desorb again. None is given where they would mostly fill the site. The products lie above this saddle, so the whole step can be far slower.", "rates": [{"celsius": 600, "log10_per_second": {"r²SCAN+rVV10": null, "HSE06-D3(BJ)": 4.3, "rev-vdW-DF2": 4.5, "RPBE": 1.9, "ωB97M-V": 4.3}}]}, {"of": "From the adsorbed complex over the saddle. The molecule can desorb instead, so this doesn't rank gases by how readily they react. The products lie above this saddle, so the whole step can be far slower.", "rates": [{"celsius": 25, "log10_per_second": {"r²SCAN+rVV10": 9.8, "HSE06-D3(BJ)": 8.1, "rev-vdW-DF2": 9.3, "RPBE": 7.4, "ωB97M-V": 9.2}, "spread_in_decades": 1.7}, {"celsius": 250, "log10_per_second": {"r²SCAN+rVV10": 10.9, "HSE06-D3(BJ)": 9.9, "rev-vdW-DF2": 10.6, "RPBE": 9.5, "ωB97M-V": 10.5}, "spread_in_decades": 1.0}, {"celsius": 600, "log10_per_second": {"r²SCAN+rVV10": 11.4, "HSE06-D3(BJ)": 10.8, "rev-vdW-DF2": 11.2, "RPBE": 10.6, "ωB97M-V": 11.2}, "spread_in_decades": 0.6}]}, {"of": "Backwards from the path's end over the saddle. The molecule can desorb instead, so this doesn't rank gases by how readily they react.", "rates": [{"celsius": 25, "log10_per_second": {"r²SCAN+rVV10": 7.5, "HSE06-D3(BJ)": 6.7, "rev-vdW-DF2": 7.8, "RPBE": null, "ωB97M-V": 7.0}, "spread_in_decades": 1.1}, {"celsius": 250, "log10_per_second": {"r²SCAN+rVV10": 9.7, "HSE06-D3(BJ)": 9.3, "rev-vdW-DF2": 9.9, "RPBE": null, "ωB97M-V": 9.4}, "spread_in_decades": 0.6}, {"celsius": 600, "log10_per_second": {"r²SCAN+rVV10": 10.9, "HSE06-D3(BJ)": 10.6, "rev-vdW-DF2": 11.0, "RPBE": null, "ωB97M-V": 10.7}, "spread_in_decades": 0.4}]}]}, "notes": ["In the potential, 5 of the 16 paths that were found reached the product with no saddle.", "DFT's first path had no barrier, and ended on the surface, before anything left, at -0.98 eV from the reactants apart in r²SCAN+rVV10. It then tried the proposed paths whose products the potential put lower. This record gives the second path. The first's reaction energy, with any further reactions, is +0.18 eV."], "states": {"about": "All of these are r²SCAN+rVV10's, unless a key names another method. An atom's number is its place in the cell, and a bonded neighbour is any atom within about 1.3 times the sum of the covalent radii, which at a saddle can be a mere contact. Energies count from the surface before the step, with any arriving gas far away. An imaginary wavenumber is from DFT's curvature along a direction that the optimiser's model gave, so its size is a lower limit. Stiff vibrations are the harmonic ones above 1300 cm⁻¹, of the atoms around the reacting bonds alone. A slab's gap and edges are those of the whole thin slab at its k-points, surface states and underside included, so they aren't the material's own. Where a molecule has no bound empty level, its LUMO is a state of its box. The dipole is the whole cell's, and is positive where its positive end is on top.", "in_order": [{"state": "the surface before the step", "is": "a minimum", "lengths_Å": {"O104–Zr93": 2.2, "O104–Zr100": 2.17}, "stiff_vibrations_per_cm": [3570, 3843], "bonded_neighbours_Å": {"Zr93": "O105 2.02, O89 2.06, O104 2.20, O85 2.21, O113 2.22, O80 2.24, O81 2.29", "Zr100": "O106 1.96, O90 2.07, O87 2.09, O115 2.15, O104 2.17, O84 2.22", "O104": "H112 0.98, Zr100 2.17, Zr93 2.20"}, "bader_charges_e": {"Zr93": 2.68, "Zr100": 2.65, "O104": -1.32}, "gap_eV": {"r²SCAN+rVV10": 4.4, "HSE06-D3(BJ)": 5.53}, "band_edges_from_the_vacuum_eV": {"r²SCAN+rVV10": {"highest_filled": -7.09, "lowest_empty": -2.69}, "HSE06-D3(BJ)": {"highest_filled": -7.85, "lowest_empty": -2.32}}, "dipole_e_Å": -0.02}, {"state": "the arriving gas", "is": "a molecule of HF", "lengths_Å": {"F121–H122": 0.92}, "stiff_vibrations_per_cm": [4095], "bonded_neighbours_Å": {"F121": "H122 0.92", "H122": "F121 0.92"}, "bader_charges_e": {"F121": -0.72, "H122": 0.72}, "homo_lumo_gap_eV": {"r²SCAN+rVV10": 9.73, "HSE06-D3(BJ)": 10.74}}, {"state": "the adsorbed complex", "is": "a minimum off the path, the lowest that was found with the gas whole, which may lie at another site", "energy_eV": -0.7, "lengths_Å": {"F121–H122": 1.04, "H122–O105": 1.33, "F121–H110": 1.65}, "stiff_vibrations_per_cm": [1963, 3479, 3842], "bonded_neighbours_Å": {"O105": "Zr97 2.00, Zr93 2.08", "H110": "O103 0.98", "F121": "H122 1.04", "H122": "F121 1.04"}, "bader_charges_e": {"O105": -1.3, "H110": 0.64, "F121": -0.78, "H122": 0.7, "sum over the atoms from the gas": -0.08}, "gap_eV": {"r²SCAN+rVV10": 4.37, "HSE06-D3(BJ)": 5.5}, "dipole_e_Å": -0.18}, {"state": "the path's start", "is": "a minimum", "energy_eV": -0.57, "lengths_Å": {"Zr93–F121": 3.12, "O104–H122": 1.52, "F121–H122": 0.98, "O104–Zr93": 2.32, "O104–Zr100": 2.2}}, {"state": "the saddle", "is": "a saddle", "energy_eV": -0.56, "lengths_Å": {"Zr93–F121": 2.49, "O104–H122": 1.31, "F121–H122": 1.05, "O104–Zr93": 2.43, "O104–Zr100": 2.17}, "angles_deg": {"H122–F121–Zr93": 74, "O104–Zr93–F121": 56, "F121–H122–O104": 155, "Zr93–O104–H122": 74, "Zr100–O104–H122": 116}, "imaginary_wavenumber_per_cm": 64, "stiff_vibrations_per_cm": [1912, 3121, 3778], "bonded_neighbours_Å": {"Zr93": "O105 2.00, O89 2.06, O113 2.21, O85 2.25, O81 2.26, O80 2.30, O104 2.43, F121 2.49", "Zr100": "O106 1.95, O90 2.07, O87 2.09, O115 2.15, O104 2.17, O84 2.21", "O104": "H112 1.00, Zr100 2.17, Zr93 2.43", "F121": "H122 1.05, Zr93 2.49", "H122": "F121 1.05"}, "bader_charges_e": {"Zr93": 2.69, "Zr100": 2.64, "O104": -1.33, "F121": -0.78, "H122": 0.69}, "gap_eV": {"r²SCAN+rVV10": 4.43, "HSE06-D3(BJ)": 5.55}, "dipole_e_Å": -0.11}, {"state": "the path's end", "is": "a minimum", "energy_eV": -0.92, "lengths_Å": {"Zr93–F121": 2.08, "O104–H122": 0.99, "F121–H122": 1.59, "O104–Zr93": 3.73, "O104–Zr100": 2.21}, "stiff_vibrations_per_cm": [1671, 2824, 3314, 3764], "bonded_neighbours_Å": {"Zr93": "O105 1.99, O89 2.08, O113 2.16, O81 2.23, O80 2.27, O85 2.28, F121 2.08", "Zr100": "O106 1.92, O90 2.08, O87 2.12, O115 2.14, O104 2.21, O84 2.23", "O104": "H122 0.99, H112 1.01, Zr100 2.21", "F121": "Zr93 2.08", "H122": "O104 0.99"}, "bader_charges_e": {"Zr93": 2.7, "Zr100": 2.63, "O104": -1.3, "F121": -0.79, "H122": 0.66}, "gap_eV": {"r²SCAN+rVV10": 4.45, "HSE06-D3(BJ)": 5.57}, "dipole_e_Å": -0.01}, {"state": "the surface after the step", "is": "a minimum", "lengths_Å": {"Zr93–F121": 2.2}, "stiff_vibrations_per_cm": [3831], "bonded_neighbours_Å": {"Zr93": "O105 1.99, O89 2.07, O113 2.17, O85 2.20, O80 2.23, O81 2.26, F121 2.20", "Zr100": "O106 1.95, O90 2.06, O87 2.09, O115 2.16, O84 2.19, F121 2.14", "F121": "Zr100 2.14, Zr93 2.20"}, "bader_charges_e": {"Zr93": 2.69, "Zr100": 2.66, "F121": -0.8}, "gap_eV": {"r²SCAN+rVV10": 4.3, "HSE06-D3(BJ)": 5.43}, "band_edges_from_the_vacuum_eV": {"r²SCAN+rVV10": {"highest_filled": -6.97, "lowest_empty": -2.66}, "HSE06-D3(BJ)": {"highest_filled": -7.72, "lowest_empty": -2.3}}, "dipole_e_Å": 0.0, "other_bonds_since_the_reactants": "Zr100–F121 formed"}, {"state": "the leaving gas", "is": "a molecule of H₂O", "lengths_Å": {"O104–H122": 0.96}, "stiff_vibrations_per_cm": [1642, 3811, 3913], "bonded_neighbours_Å": {"O104": "H122 0.96, H112 0.96", "H122": "O104 0.96"}, "bader_charges_e": {"O104": -1.14, "H122": 0.57}, "homo_lumo_gap_eV": {"r²SCAN+rVV10": 7.22, "HSE06-D3(BJ)": 7.97}}]}, "structures": {"about": "Positions in Å of the reacting groups and the atoms that hold them, with the vacuum along +z. The minima and saddles are r²SCAN+rVV10's. The slab is periodic in its plane, so two bonded atoms may be printed a cell apart.", "the path's start": "O80 0.87 8.82 13.73; O81 2.76 6.53 14.22; O84 -2.37 11.77 14.23; O85 3.21 9.21 14.51; O87 -1.92 9.22 14.50; O89 -0.04 7.00 15.32; O90 -0.05 12.21 15.32; Zr93 1.75 7.97 15.62; Zr100 -1.35 10.69 15.87; O104 0.50 9.71 16.53; O105 2.51 6.53 16.78; O106 -2.67 11.79 16.80; H112 1.16 10.37 16.83; O113 2.96 9.11 17.07; O115 -2.18 9.11 17.06; F121 0.05 7.97 18.24; H122 0.25 8.76 17.70", "the saddle": "O80 0.86 8.83 13.77; O81 2.77 6.53 14.24; O84 -2.38 11.78 14.22; O85 3.21 9.19 14.53; O87 -1.92 9.23 14.50; O89 -0.01 6.95 15.28; O90 -0.06 12.23 15.31; Zr93 1.74 7.93 15.69; Zr100 -1.35 10.71 15.86; O104 0.51 9.84 16.55; O105 2.59 6.50 16.80; O106 -2.69 11.78 16.80; H112 1.20 10.52 16.79; O113 2.97 9.11 17.10; O115 -2.12 9.10 17.06; F121 0.45 7.91 17.81; H122 0.41 8.90 17.45", "the path's end": "O80 0.80 8.93 13.92; O81 2.81 6.51 14.21; O84 -2.38 11.80 14.24; O85 3.23 9.17 14.53; O87 -1.91 9.26 14.56; O89 0.07 6.75 15.12; O90 -0.05 12.21 15.28; Zr93 1.76 7.84 15.66; Zr100 -1.40 10.77 15.95; O104 0.18 10.68 17.49; O105 2.57 6.42 16.80; O106 -2.80 11.78 16.79; H112 1.08 11.09 17.29; O113 2.83 9.15 17.00; O115 -2.16 9.14 17.10; F121 0.42 8.20 17.20; H122 0.35 9.72 17.67"}, "run_times": ["search for the step's paths with the learned potential PET-MAD and D3(BJ) (122 atoms): 5,218 s on 16 vCPUs (AMD EPYC).", "starts for a second search with the learned potential PET-MAD and D3(BJ) (122 atoms): 313 s on 8 vCPUs (AMD EPYC).", "searches for saddles and their ends with a learned potential, and not DFT (122 atoms): 58 s on one shared H100.", "single points on a second search's paths with the learned potential PET-MAD and D3(BJ) (122 atoms): 124 s on 4 vCPUs (Intel Xeon).", "r²SCAN+rVV10 relaxation, with the learned potential PET-MAD choosing the steps, 24 runs (119 to 122 atoms): 35 to 149 s each on 16 vCPUs (AMD EPYC, AMD EPYC 9755, Intel Xeon, Intel Xeon 6975P-C).", "r²SCAN+rVV10 single point, with a search for lower electronic states, 29 runs (119 to 122 atoms): 66 to 213 s each on 16 vCPUs (AMD EPYC, AMD EPYC 9755, Intel Xeon, Intel Xeon 6975P-C, Intel Xeon Platinum 8488C).", "r²SCAN+rVV10 relaxation of a molecule in the DFT code, with the learned potential PET-MAD choosing the steps, 3 runs (2 to 3 atoms): 11 to 40 s each on 8 vCPUs (AMD EPYC, Intel Xeon).", "r²SCAN+rVV10 single point of a molecule in the DFT code, with a search for lower electronic states, 3 runs (2 to 3 atoms): 17 to 51 s each on 8 vCPUs (AMD EPYC, Intel Xeon).", "r²SCAN+rVV10 search for saddles and their ends in the DFT code, with the learned potential PET-MAD choosing the steps, 2 runs (122 atoms): 493 to 1,126 s each on 16 vCPUs (Intel Xeon).", "search for the lowest product with the learned potential PET-MAD and D3(BJ) (122 atoms): 431 s on 16 vCPUs (AMD EPYC).", "first guesses at the step's saddles with the learned potential PET-MAD and D3(BJ) (122 atoms): 449 s on 16 vCPUs (AMD EPYC).", "relaxations with a learned potential, and not DFT (119 atoms): 34 s on one shared H100.", "checks of the proposed structures with the learned potential PET-MAD and D3(BJ) (122 atoms): 41 s on 8 vCPUs (AMD EPYC).", "relaxations with the learned potential PET-MAD and D3(BJ) (119 atoms): 64 s on 8 vCPUs (AMD EPYC).", "rev-vdW-DF2 single point, with a search for lower electronic states, 4 runs (119 to 120 atoms): 52 to 111 s each on 16 vCPUs (Intel Xeon).", "RPBE single point, with a search for lower electronic states, 4 runs (119 to 120 atoms): 27 to 75 s each on 16 vCPUs (AMD EPYC, Intel Xeon).", "HSE06-D3(BJ) single point, with a search for lower electronic states, 4 runs (119 to 120 atoms): 335 to 550 s each on 16 vCPUs (AMD EPYC, Intel Xeon).", "ωB97M-V single point, with a search for lower electronic states, 4 runs (119 to 120 atoms): 2,144 to 3,156 s each on 16 vCPUs (AMD EPYC 9755, Intel Xeon).", "rev-vdW-DF2 single point of a molecule in the DFT code, with a search for lower electronic states, 3 runs (2 to 3 atoms): 9 to 26 s each on 8 vCPUs (AMD EPYC, Intel Xeon).", "RPBE single point of a molecule in the DFT code, with a search for lower electronic states, 3 runs (2 to 3 atoms): 6 to 12 s each on 8 vCPUs (AMD EPYC, AMD EPYC 9755, Intel Xeon).", "HSE06-D3(BJ) single point of a molecule in the DFT code, with a search for lower electronic states, 3 runs (2 to 3 atoms): 11 to 20 s each on 8 vCPUs (AMD EPYC, AMD EPYC 9755).", "ωB97M-V single point of a molecule in the DFT code, with a search for lower electronic states, 3 runs (2 to 3 atoms): 30 to 85 s each on 8 vCPUs (AMD EPYC, Intel Xeon).", "rev-vdW-DF2 single points on 3 structures in the DFT code, with a search for lower electronic states (122 atoms): 257 s on 16 vCPUs (AMD EPYC 9755).", "RPBE single points on 3 structures in the DFT code, with a search for lower electronic states (122 atoms): 151 s on 16 vCPUs (AMD EPYC 9755).", "HSE06-D3(BJ) single points on 3 structures in the DFT code, with a search for lower electronic states (122 atoms): 71 s on one H100.", "ωB97M-V single points on 3 structures in the DFT code, with a search for lower electronic states (122 atoms): 117 s on one H100.", "r²SCAN+rVV10 force constants by finite differences in the DFT code, 9 runs (119 to 122 atoms): 619 to 1,900 s each on 16 vCPUs (AMD EPYC 9755, Intel Xeon, Intel Xeon 6975P-C).", "r²SCAN+rVV10 force constants by finite differences in the DFT code, 3 runs (2 to 3 atoms): 25 to 70 s each on 8 vCPUs (AMD EPYC, AMD EPYC 9755).", "rev-vdW-DF2 single points on 4 structures in the DFT code, with a search for lower electronic states (122 atoms): 357 s on 16 vCPUs (AMD EPYC 9755).", "RPBE single points on 4 structures in the DFT code, with a search for lower electronic states (122 atoms): 220 s on 16 vCPUs (AMD EPYC 9755).", "HSE06-D3(BJ) single points on 4 structures in the DFT code, with a search for lower electronic states (122 atoms): 95 s on one H100.", "ωB97M-V single points on 4 structures in the DFT code, with a search for lower electronic states (122 atoms): 151 s on one H100."]}